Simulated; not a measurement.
{"formula": "SbP5O15", "space_group": "P2_1/m", "property": "refractive index and optical absorption", "method": {"name": "r²SCAN+rVV10 by independent particles, moved to HSE06's gap, without excitons, local fields, phonons or spin–orbit coupling", "program": "dft", "known_error": "In our tests on 54 crystals with direct gaps over 1.2 eV, it missed the refractive index measured below the gap by 3% on average, while Abbe numbers were about a quarter too high, and absorption near the edge was often only half the measured."}, "notes": ["Local fields would lower the index and the absorption most for light polarised perpendicular to its layers. In our tests on four layered semiconductors, that index less the one within the layers was 0.2 to 0.6 too high, so a large birefringence may be half the real one, and a small one many times too small or of the wrong sign. If p, d or f levels of Sb form a band edge, spin–orbit coupling mixes them, which can brighten a weak or forbidden transition, though not one that parity forbids, and can shrink the spread between polarisations.", "The onsets share the error of HSE06's gap. In our tests on 31 oxides and halides of Zn, Cd, Ga, In, Ge, Sn or Sb, HSE06's gap was nearly always narrower than the measured one, by 0.55 eV on average.", "The remaining notes are on the crystal's structure and ground state.", "The gap in r²SCAN+rVV10 is typically 20 to 30% too narrow, by our tests."], "caution": "The crystal's structure or ground state is in some doubt; see the notes after the results.", "structure": {"cell": {"a": 5.253, "b": 13.673, "c": 7.707, "beta": 102.22}, "sites": [["Sb", "2a", 0, 0, 0], ["P", "2e", 0.1876, 0.25, 0.4281], ["P", "4f", 0.1755, 0.082, 0.6611], ["P", "4f", 0.4907, 0.1416, 0.0107], ["O", "2e", 0.0494, 0.25, 0.2421], ["O", "2e", 0.4703, 0.25, 0.494], ["O", "2e", 0.5024, 0.25, 0.0783], ["O", "4f", 0.0407, 0.5635, 0.2271], ["O", "4f", 0.0543, 0.1614, 0.5297], ["O", "4f", 0.2368, 0.601, 0.9392], ["O", "4f", 0.2974, 0.5038, 0.6049], ["O", "4f", 0.3038, 0.0848, 0.0991], ["O", "4f", 0.3925, 0.1461, 0.8085]], "relaxed_in": "r²SCAN+rVV10", "starting_structure": "a calculated one from the Alexandria database"}, "values": {"refractive_index_at_long_wavelengths": 1.63, "electronic_permittivity": 2.67, "refractive_index_at_589_nm": 1.65, "refractive_index_at_589_nm_by_polarisation": {"at 6° from a": 1.63, "along b": 1.65, "nearly perpendicular to the ab plane": 1.67}, "birefringence_at_long_wavelengths": 0.028, "birefringence_at_589_nm": 0.035, "abbe_number": 44, "onset_of_direct_absorption_at_1_per_μm_eV": 3.81, "onset_above_band_gap_eV": 1.1, "onset_of_direct_absorption_at_10_per_μm_eV": 7.07, "direct_absorption_at_589_nm_per_μm": 0, "efficiency_of_an_ideal_solar_cell_0.5_μm_thick_by_direct_absorption_percent": 0.9}, "ground_state": {"method": "r²SCAN+rVV10", "program": "dft", "energy_above_hull_meV_per_atom": 96, "magnetic_order": "none"}, "notes_on_the_results": {"notes": ["Every transition is moved up by 1.10 eV, which makes the least direct gap 2.76 eV, as in HSE06. The band gap in HSE06 is 2.71 eV, and without phonons nothing is absorbed between the two.", "The transition across r²SCAN+rVV10's least direct gap, at Γ, is forbidden or nearly so: its Kane energy 2|p|²/m is under 0.01 eV. No transition at that point up to 3.0 eV higher has a mean Kane energy of 1 eV.", "Direct absorption that is under 1 per μm, but can still matter in a thick piece, begins at the least direct gap of 2.76 eV.", "Some polarisation reaches 1 per μm at 3.69 eV, and at 4.15 eV all of them do, a spread of 0.47 eV. The first polarisation lies along b and the last at 25° from a, 90° apart.", "Up to 10 eV, the mean ε₂, smoothed by 0.1 eV, has a peak of 0.35 at 4.3 eV.", "Sunlight (AM1.5G) offers 3.9 mA/cm² above the band gap of 2.71 eV, of which a film 500 nm thick on a mirror, with no reflection at its front, absorbs 0.4. With only the radiative loss of a perfect absorber with that gap, a film's efficiency would be 0.9%.", "The remaining notes are on the crystal's structure and ground state.", "The crystal's relaxation moved far from the starting structure."]}, "run_times": {"this_property": ["HSE06 single point with band energies (42 atoms, 24 k-points, bands at 5 k-points): 33 s on 32 vCPUs (Intel Xeon).", "r²SCAN+rVV10 single point with independent-particle optics (42 atoms, 30 k-points, 249 bands, k·p interpolation between the k-points): 51 s on 16 vCPUs (Intel Xeon).", "r²SCAN+rVV10 single point with independent-particle optics (42 atoms, 30 k-points, 1 k-point for the optics, 58 empty bands): 38 s on 16 vCPUs (Intel Xeon).", "Together these used 41 vCPU-minutes."]}}